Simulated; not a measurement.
{"formula": "NbMnPd6", "space_group": "P4/mmm", "property": "relaxed structure and formation energy", "method": {"name": "r²SCAN", "program": "dft", "known_error": "On magnetic metals in our tests, it missed measured formation enthalpies by 0.08 eV per atom and volumes by 2% on average. Its competing phases and elements may have used any of our builds. Put on one zero, their energies agreed within 0.13 meV per atom in nine of ten, but about one magnetic run in fifty ended in another state."}, "notes": ["A learned potential took the relaxation's first steps, and DFT finished it. No distortion of lower symmetry was looked for, except any that an order of spins or orbitals brings, so the crystal may be unstable against one.", "The hull is built from a list of measured and predicted phases of these elements, in the same method. Most of those were relaxed by a learned potential and then loosely by DFT, which in a few left the potential's cell as it was.", "In our tests the cohesive energies of 22 transition metals missed by 0.4 eV per atom on average, and a compound carries its elements' errors in proportion.", "The states at the Fermi level are averaged over about 0.1 eV.", "A label such as Pd1 counts that element's sites, in the structure's order.", "The formation energy is relative to bcc Nb, antiferromagnetic δ-Mn (lower in r²SCAN than its usual form) and fcc Pd (ferromagnetic in r²SCAN, unlike the real metal; the moments lower that metal by about 10 meV per Pd atom).", "r²SCAN can give a metal moments that are too large, or that the real one lacks, and can choose the wrong order."], "caution": "Some of these results are doubtful; see the notes after them.", "values": {"formation_energy_eV_per_atom": -0.45, "energy_above_hull_meV_per_atom": 0, "cohesive_energy_eV_per_atom": 4.73, "band_gap_eV": 0.0, "states_at_fermi_level_per_eV_per_atom": 0.27, "unenhanced_sommerfeld_coefficient_mJ_per_K2_per_mol_of_atoms": 0.63, "density_g_per_cm3": 10.83, "volume_Å3_per_atom": 15.07, "magnetic_order": "ferromagnetic", "kind_of_order_is_decided_in_this_method": false, "net_moment_μB_per_formula_unit": 4.66, "dimensions_of_bonding": 3, "is_polar": false, "nearest_neighbours_Å": {"Nb–Pd": 2.75, "Pd–Pd": 2.75, "Mn–Pd": 2.78}, "neighbours": {"Nb": "12 Pd (8 at 2.75 and 4 at 2.78 Å) [cuboctahedron]", "Mn": "12 Pd (4 at 2.78 and 8 at 2.79 Å) [cuboctahedron]", "Pd1": "8 Pd at 2.77 Å, 2 Nb at 2.78 Å and 2 Mn at 2.78 Å [cuboctahedron]", "Pd2": "8 Pd (2 at 2.75, 4 at 2.77 and 2 at 2.81 Å), 2 Nb at 2.75 Å and 2 Mn at 2.79 Å [cuboctahedron]"}, "shortest_distances_of_other_pairs_Å": {"Nb–Nb": 3.9, "Mn–Mn": 3.9, "Nb–Mn": 3.93}, "lowest_mixture_of_other_formulas": [{"formula": "NbMn2Pd9", "space_group": "P4/mmm", "share_of_atoms": 0.75, "formation_energy_eV_per_atom": -0.409, "structure_is_from": "Alexandria"}, {"formula": "NbPd3", "space_group": "Pmmn", "share_of_atoms": 0.25, "formation_energy_eV_per_atom": -0.442, "structure_is_from": "the Materials Project"}], "energy_above_that_mixture_meV_per_atom": -33}, "structure": {"cell": {"a": 5.56, "c": 3.901}, "sites": [["Nb", "1a", 0, 0, 0], ["Mn", "1c", 0.5, 0.5, 0], ["Pd", "2f", 0, 0.5, 0], ["Pd", "4k", 0.2469, 0.2469, 0.5]], "relaxed_in": "r²SCAN", "before_relaxation": {"source": "a guess, made by putting other elements into another crystal's structure, and relaxing or resizing it with learned potentials", "space_group": "P4/mmm", "cell": {"a": 5.566, "c": 3.906}, "sites": [["Nb", "1a", 0, 0, 0], ["Mn", "1c", 0.5, 0.5, 0], ["Pd", "2f", 0, 0.5, 0], ["Pd", "4k", 0.2477, 0.2477, 0.5]]}}, "notes_on_the_results": {"notes": ["The relaxed crystal is itself among the listed phases, one built by analogy with a form of MnPd₆Sb.", "The magnetic order is undecided, since the lowest states are too close to rank with confidence.", "Its electrons could fill whole bands, but these overlap the next by at least 1.98 eV."]}, "run_times": {"relaxation_and_ground_state": ["The learned potential PET-OMat, first guess at the structure, which DFT may not use (8 atoms): 10 s on 4 vCPUs (AMD EPYC).", "r²SCAN single point, 10 runs (spin-polarised): from 9 s (8 atoms, 72 k-points) to 41 s (8 atoms, 896 k-points) on 4 vCPUs, summing to 3.5 min.", "r²SCAN single point, 5 runs (spin-polarised): from 13 s (16 atoms, 192 k-points, light settings) to 41 s (32 atoms, 128 k-points, light settings) on 16 vCPUs (AMD EPYC), summing to 2.0 min.", "r²SCAN relaxation, 4 runs (spin-polarised): from 9 s (8 atoms, 300 k-points, 5 steps) to 44 s (16 atoms, 448 k-points, 4 steps) on 16 vCPUs (AMD EPYC), summing to 81 s.", "r²SCAN single point with band energies (8 atoms, 896 k-points, bands at 194 k-points, spin-polarised): 16 s on 16 vCPUs (AMD EPYC).", "Together these used 72 vCPU-minutes."]}}